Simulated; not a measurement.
{"formula": "In7AlAs8", "space_group": "F-43m", "property": "point defect", "of": {"defect": "Si on Al's site"}, "method": {"name": "HSE06 supercell at one k-point, with the atoms held where r²SCAN+rVV10 left them after a search in PBEsol, and corrected for its size", "program": "VASP 6.6.1, with our DFT code for the band gap and the permittivities, and pydefect 0.10.1 for the correction", "known_error": "Twenty donors' levels were 0.13 eV from measured ones on average, but the eight deeper than 0.1 eV were 0.3 off and the worst 1.2."}, "notes": ["A shallow level's depth isn't the hybrid's own, since the model takes its mass and permittivity from the study in r²SCAN."], "caution": "Some of these results are doubtful; see the notes after them.", "values": {"host_band_gap_eV": 0.69, "stable_charges": [1, 0], "transition_levels": [{"charges": "+1/0", "above_valence_band_eV": 0.69, "below_conduction_band_eV": 0.0, "kind": "shallow donor"}]}, "structure": {"cell": {"a": 12.055}, "sites": [["In", "4a", 0, 0, 0], ["In", "24g", 0.0007, 0.25, 0.25], ["Al", "4b", 0.5, 0.5, 0.5], ["As", "16e", 0.3804, 0.3804, 0.3804], ["As", "16e", 0.875, 0.875, 0.875]], "relaxed_in": "r²SCAN+rVV10", "starting_structure": "an ordered model of a disordered alloy, made by putting other elements into a structure from the Materials Project or the Crystallography Open Database and relaxing it with the learned potential PET-OMat"}, "ground_state": {"method": "r²SCAN+rVV10", "program": "our DFT code", "energy_above_hull_meV_per_atom": 8, "magnetic_order": "none"}, "notes_on_the_results": {"notes": ["Charges from +1 to −1 were calculated, in a supercell of 64 atoms whose images lie 12.1 Å apart. There, at one mean-value k-point, away from Γ, VASP relaxed seven defect structures with PBEsol, and then, with r²SCAN+rVV10, the best at each charge that the defect held. A relaxation stops, often at its first step in the second functional, once it is predicted to gain under 4 meV more in the first or 8 meV in the second, and that gain is counted. One that runs out of steps may have up to 50 meV left. The size correction (after Kumagai and Oba) uses a static permittivity of 13.7, from our DFT code's perturbation theory with r²SCAN. That functional gives this crystal a direct gap of only 0.43 eV, so the permittivity is a rough one, from a coarse k-mesh that avoids the points of high symmetry.", "VASP then ran HSE06 on two of the defect's structures and on the perfect cell, with the atoms held. Those are the states that were stable in r²SCAN or might become so, and the hybrid hasn't tested any other charge. The valence-band top is the perfect cell's highest level, moved by r²SCAN's step from its k-point to the true top, and the gap of 0.7 eV is HSE06's by our DFT code.", "As the Fermi level rises through the gap, the defect's charge goes from +1 to 0. (+1/0) is shallow: no deeper state of its electron was found, and a hydrogen-like model with a calculated band mass of 0.059 free-electron masses binds it by under 0.01 eV. No negative state was found to be stable in the gap.", "Counting from the valence-band top, the study from r²SCAN+rVV10's energies, in the same gap, has (+1/0) shallow, under 0.01 eV from the conduction-band bottom by a hydrogen-like model.", "At a charge of +1, it has 4 As at 2.43 Å, where Al had 4 As at 2.50 Å.", "A DX centre isn't ruled out, since the search has missed that deep state of charge −1 in other such donors. With so narrow a gap in r²SCAN the bands are far from parabolic, so the band mass is rough, and so is a shallow level's depth. Only the nearest neighbours are listed, so longer bonds may be left out.", "The remaining notes are on the crystal's structure and ground state.", "In r²SCAN+rVV10, a gap as narrow as this crystal's is often half the real one, or less."]}, "run_times": {"this_property": ["Our DFT code, r²SCAN single point, 2 runs (16 atoms): 6 s (3×3×3 k-mesh) and 12 s (5×5×5 k-mesh) on 4 vCPUs (AMD EPYC).", "Our DFT code, r²SCAN single point with band energies (16 atoms, 4×4×4 k-mesh, bands at 32 k-points): 15 s on 16 vCPUs (AMD EPYC).", "Our DFT code, r²SCAN single point with band energies, 2 runs (16 atoms, 4×4×4 k-mesh): 10 s (bands at 2 k-points) and 15 s (bands at 4 k-points) on 4 vCPUs (AMD EPYC).", "Our DFT code, HSE06 single point (16 atoms, 4×4×4 k-mesh): 91 s on 16 vCPUs (AMD EPYC).", "Our DFT code, r²SCAN DFPT permittivity and Born charges with their ground state (16 atoms, 3×3×3 k-mesh): 1.9 min on 16 vCPUs (AMD EPYC).", "Our DFT code, r²SCAN DFPT Γ-point phonons with their ground state (16 atoms, 3×3×3 k-mesh): 11 min on 16 vCPUs (AMD EPYC).", "pydefect, finite-size charge corrections, 8 runs: 2 to 3 s each on 4 vCPUs (AMD EPYC), summing to 23 s.", "Its runs, timed or not, include those on the perfect crystal, and the semilocal search for the defect's structures."]}}